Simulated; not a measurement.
{"step": "CH3CHC(O)CHC* → CH2CHC(O)CHC* + H*", "face": "Ru(0001)", "about": "Part of a network of reactions for the thermal atomic layer deposition of Ru on itself. The slab was cut from the crystal at rev-vdW-DF2's lattice (a = 2.711, c = 4.276 Å), and is 6.4 Å thick, with its lowest 50% of atoms held. In rev-vdW-DF2's tests of this slab with Cl, CO and an adatom, a finer k-mesh than the energies' moved an energy of adsorption by up to 0.01 eV (0.5%), a wider cell (where the site was the same) by 0.01 eV (0.6%), and more held layers by 0.07 eV (3.3%), where the percentages are of those energies' mean size.", "method": "Plane-wave PAW DFT in our DFT code. rev-vdW-DF2 made the structures and vibrations, from starts that learned potentials proposed, and r²SCAN+rVV10, optB88-vdW and RPBE are single points on those structures. optB88-vdW is close kin to rev-vdW-DF2, so their agreement shows little, and RPBE has no dispersion, so it binds large fragments too weakly. A star marks what is adsorbed. Each fragment is alone in its cell on a clean face, where a film that grows is crowded and rough. Energies are electronic, with no zero-point energy unless they say so. The slab is Ru64, with its lowest 32 atoms held, in a cell of 1.02 nm² by 22.5 Å, with a dipole correction. Its k-mesh is 2×2 shifted for structures and 3×3 shifted for energies, which are extrapolated from a Gaussian smearing of 0.2 eV. Each energy had a search for lower electronic states. rev-vdW-DF2's also tested for a magnet, and the other methods have spin only where it found one. Wavenumbers are with the slab held still, so by the reduced mass the stretch of a bond to one of its atoms is too low, by up to about half where that atom is much the lighter. Reactants and products are each at their lowest found, and apart, from runs that aren't among those timed here. Atoms count as bonded within 1.22 times the sum of their covalent radii plus 0.1 Å, and hollows of different stacking aren't told apart.", "search": "The learned potential PET-MAD began 18 scans and 40 guesses with the bonds half made, and refined the lowest, which it also tried at 24 other places. Another learned potential climbed from 32 copies of the lowest tops. DFT tried 2 of the lowest paths, and a lower one may exist. Moves between sites and conformers are taken to be faster than the step. One calculator jumped between all these structures, which is the likely cause of any warning on its trajectory's energy.", "known_errors": ["Against 15 barriers of small molecules on Ru, Rh, Ir and NiAl, derived from measurements (three are those of functionals that match molecular beams, one of them RPBE), the mean absolute error was 0.41 eV (46% of the mean size) in rev-vdW-DF2, 0.50 (55%) in r²SCAN+rVV10, 0.35 (39%) in optB88-vdW and 0.16 (18%) in RPBE. On average rev-vdW-DF2 put the 7 from the gas 0.56 eV (77%) too low, the 5 splittings on the surface 0.29 eV (31%) too low and the 3 recombinations 0.28 eV (22%) too high. In rev-vdW-DF2, 29 differences between them of over 0.2 eV (0.87 on average) were 58% off, and 86% had the right sign. So rev-vdW-DF2 missed our pass mark (0.2 eV and 25%, with differences under 50% off and 85% right in sign). RPBE met it. Trends between faces are barely tested. No measured case had a halogen, a precursor or a large ligand, or was on Mo or a silicide.", "A random 162 steps were searched again on PET-MAD alone, about three times as hard and from another seed. In rev-vdW-DF2 its top was over 0.1 eV lower (about 14% of a typical barrier) in 24, and that much higher in 11. Only 10 of the lower ones were converged saddles that lead to the products, and those were at most 0.5 eV lower.", "As a test of the program alone, VASP made r²SCAN+rVV10 single points on the same structures for 1099 steps of smaller fragments without spin. Its barriers differed from our DFT code's by a mean 0.004 eV (0.6% of their mean size), and by at most 0.03."], "outcome": "The top is a saddle that was converged on DFT's forces, with a negative curvature along its mode. DFT relaxations from its two sides gave the structures before and after it. Those could stop at 0.05 eV/Å, so either may be a shelf and no true minimum.", "top_above_the_reactants_eV": {"rev-vdW-DF2": 0.42, "r²SCAN+rVV10": 0.39, "optB88-vdW": 0.5, "RPBE": 0.52, "range": "0.13 eV, 28% of their mean size (0.11 eV without RPBE)"}, "reaction_energy_eV": {"rev-vdW-DF2": -0.43, "r²SCAN+rVV10": -0.54, "optB88-vdW": -0.32, "RPBE": -0.25, "range": "0.29 eV, 75% of their mean size (0.22 eV without RPBE)", "signs": "agree"}, "rates": {"about": "By transition-state theory, at kT/h over the highest in free energy of the top and the two sides, with no tunnelling, diffusion or count of equivalent paths. Where two fragments meet, a constant is per site, and is to be multiplied by both coverages. The adsorbate's atoms vibrate harmonically on a rigid slab, with imaginary modes and those under 50 cm⁻¹ raised to that, which understates the entropy of what is loosely bound.", "°C": [200, 300, 400], "forward": {"rev-vdW-DF2_zero_point_change_to_the_top_eV": -0.12, "rev-vdW-DF2_prefactor_over_the_top_at_300_°C_per_s": "4.2e+12", "log10_rate_constant_per_s": {"rev-vdW-DF2": [9.4, 10.0, 10.5], "r²SCAN+rVV10": [9.8, 10.3, 10.7], "optB88-vdW": [8.6, 9.3, 9.8], "RPBE": [8.3, 9.1, 9.7], "range": [1.5, 1.2, 1.0], "range_without_RPBE": [1.2, 1.0, 0.9]}}, "backward": {"rev-vdW-DF2_zero_point_change_to_the_top_eV": 0.01, "rev-vdW-DF2_prefactor_over_the_top_at_300_°C_per_s": "8.9e+12", "log10_rate_constant_per_s": {"rev-vdW-DF2": [3.7, 5.4, 6.5], "r²SCAN+rVV10": [3.0, 4.7, 6.0], "optB88-vdW": [4.1, 5.7, 6.8], "RPBE": [4.6, 6.1, 7.1], "range": [1.6, 1.4, 1.1], "range_without_RPBE": [1.1, 1.0, 0.8]}}}, "in_rev-vdW-DF2": {"apart": {"CH3CHC(O)CHC*": "C to 3 Ru; C to 1 Ru (×3); O to 1 Ru", "CH2CHC(O)CHC*": "C to 3 Ru; C to 1 Ru (×4); O to 1 Ru", "H*": "H to 3 Ru"}, "along_the_path": {"before": {"eV_against_the_top_on_the_structures_mesh": -0.41, "parting_C8–H9_Å": 1.1, "bonded": "C to 3 Ru; C to 1 Ru (×2); O to 1 Ru"}, "top": {"eV_against_the_top_on_the_structures_mesh": 0.0, "parting_C8–H9_Å": 1.37, "bonded": "C to 3 Ru; C to 1 Ru (×4); O to 1 Ru; H to 1 Ru"}, "after": {"eV_against_the_top_on_the_structures_mesh": -0.2, "parting_C8–H9_Å": 2.09, "bonded": "C to 3 Ru; C to 1 Ru (×4); O to 1 Ru; H to 3 Ru"}}, "at_the_top": {"bonds_to_the_slab_Å": {"C1–Ru(s)": [2.0, 2.0, 2.12], "C2–Ru(s)": [2.18], "C4–Ru(s)": [2.43], "O5–Ru(s)": [2.06], "C6–Ru(s)": [2.21], "C8–Ru(s)": [2.36], "H9–Ru(s)": [1.82]}, "own_bonds_Å": {"C1–C2": 1.43, "C2–C4": 1.45, "C4–O5": 1.32, "C4–C6": 1.47, "C6–C8": 1.44, "C8–H9": 1.37}, "bader_charge_e": -1.01, "bader_charges_e": {"C1": -0.49, "C2": -0.1, "C4": 0.64, "O5": -1.06, "C6": -0.11, "C8": -0.09}, "work_function_eV": {"clean": 5.3, "with_it": 4.63}, "d_band_centre_of_the_bonded_atoms_when_clean_eV": -1.46, "largest_move_of_a_slab_atom_Å": 0.25, "wavenumbers_cm-1": "396i 112 160 197 294 308 362 409 418 452 483 524 573 622 665 780 830 851 948 1047 1104 1110 1154 1177 1274 1315 1358 1400 1455 2993 3037 3046 3088", "structure_Å": "C1 0.00 0.00 1.26; C2 0.03 1.14 2.13; H3 0.92 1.40 2.70; C4 -1.10 2.05 2.15; O5 -2.36 1.64 2.06; C6 -0.83 3.48 2.30; H7 0.17 3.77 2.62; C8 -1.94 4.39 2.50; H9 -2.52 4.88 1.35; H10 -1.70 5.35 2.97; H11 -2.87 3.93 2.85; Ru(s) -1.43 -0.72 0.06; Ru(s) 0.04 1.72 0.02; Ru(s) 1.44 -0.70 0.07; Ru(s) -2.73 1.69 0.04; Ru(s) -1.31 4.10 0.24"}}, "run_times": ["a search for a fragment's poses with the learned potential PET-MAD (75 atoms): 368 s on 16 vCPUs (AMD EPYC).", "a search for a step's saddles with the learned potential PET-MAD (75 atoms): 505 s on 16 vCPUs (AMD EPYC).", "rev-vdW-DF2 search for a saddle and its ends in our DFT code, with the learned potential PET-MAD choosing the steps (75 atoms): 458 s on 16 vCPUs (AMD EPYC).", "rev-vdW-DF2 relaxation of a slab in our DFT code (64 atoms): 29 s on 16 vCPUs (AMD EPYC).", "rev-vdW-DF2 single point on a slab in our DFT code, with a search for lower electronic states, 3 runs (64 to 75 atoms): 16 to 310 s each on 16 vCPUs (AMD EPYC).", "r²SCAN+rVV10 single point on a slab in our DFT code, with a search for lower electronic states, 2 runs (64 to 75 atoms): 130 to 196 s each on 16 vCPUs (AMD EPYC).", "optB88-vdW single point on a slab in our DFT code, with a search for lower electronic states, 2 runs (64 to 75 atoms): 32 to 55 s each on 16 vCPUs (AMD EPYC).", "RPBE single point on a slab in our DFT code, with a search for lower electronic states, 2 runs (64 to 75 atoms): 24 to 40 s each on 16 vCPUs (AMD EPYC).", "searches for saddles and their ends with a learned potential, and not DFT (75 atoms): 16 s on one shared H100.", "rev-vdW-DF2 force constants of an adsorbate by finite differences in our DFT code, 2 runs (75 atoms): 387 to 615 s each on 16 vCPUs (AMD EPYC)."]}